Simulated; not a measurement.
{"formula": "Mn2Al4Si5O18", "space_group": "Cccm", "property": "phonon spectrum", "method": {"name": "harmonic phonons by finite displacements in r²SCAN+U", "program": "The DFT code for the forces and phonopy 4.13 for the interpolation, with our own scripts for the force constants and sums", "known_error": "In our tests of r²SCAN on magnetic insulators, mostly with a U, the highest optical frequency at Γ, without any longitudinal shift, was typically 1% from the measured one and at worst 35% (17 crystals), and the entropy, which lacks the spins' part, up to 22% too low (4)."}, "notes": ["The force constants are from frozen waves at 6 distinct wavevectors, on a superlattice that is at least 18 Å across.", "The LO–TO splitting is from Born charges and ε∞ found by perturbation theory with PBEsol+U, on the crystal as relaxed in PBEsol+U, with a U of 3.9 eV on Mn, so the longitudinal modes and the highest frequency are less sure than the rest.", "The optical frequencies at Γ are without the shift of the longitudinal modes.", "The sums over the modes are given whether or not the crystal survives to each temperature, and leave out anharmonicity, thermal expansion and the spins' part.", "An instability between the calculated wavevectors could be missed, as could a weak one to a uniform strain.", "The Debye temperature is that of a Debye spectrum with the same mean frequency, and can lie far from the usual one, which rests on the sound waves.", "The dispersion's lines are in the reciprocal axes of the conventional cell, and run from Γ up to the wave that doubles the primitive cell. A point with * is interpolated, which is least sure for the lowest branches, and can make a real mode imaginary. At ζ = 0 the longitudinal modes have their shift for that direction. Only the lowest and the highest modes are listed, and … stands for the rest.", "Wavevectors q are in the reciprocal axes of the conventional cell. After ≡ comes the shortest equivalent one.", "The remaining notes are on the crystal's structure and ground state.", "In our tests on oxides of divalent Mn or Ni, the gap in r²SCAN with a U was mostly too narrow, by up to 1.8 eV.", "r²SCAN+U can choose the wrong magnetic order, or give one to a crystal that really has none."], "caution": "The crystal's structure or ground state is in some doubt; see the notes after the results.", "structure": {"cell": {"a": 9.895, "b": 17.45, "c": 9.308}, "sites": [["Mn", "8h", 0, 0.1628, 0.25], ["Al", "8k", 0.25, 0.25, 0.25], ["Al", "8l", 0.1941, 0.9523, 0], ["Si", "4a", 0, 0, 0.25], ["Si", "8l", 0.0815, 0.6884, 0], ["Si", "8l", 0.2314, 0.365, 0], ["O", "8l", 0.0744, 0.3385, 0], ["O", "8l", 0.1864, 0.6192, 0], ["O", "8l", 0.2482, 0.455, 0], ["O", "16m", 0.0862, 0.0594, 0.3491], ["O", "16m", 0.106, 0.2574, 0.3586], ["O", "16m", 0.1973, 0.1736, 0.1417]], "relaxed_in": "r²SCAN+U (U = 1.7 eV on Mn)", "starting_structure": "a measured one from the Crystallography Open Database"}, "values": {"has_imaginary_modes": false, "highest_frequency_cm-1": 1225, "optical_frequencies_at_gamma_cm-1": [75, 78, 86, 92, 96, 108, 110, 113, 114, 121, 122, 122, 130, 131, 137, 142, 152, 152, 154, 156, 156, 158, 164, 164, 175, 176, 176, 189, 192, 192, 196, 196, 198, 202, 211, 214, 214, 215, 220, 222, 226, 229, 237, 241, 243, 250, 252, 252, 254, 263, 265, 272, 278, 280, 283, 286, 289, 294, 298, 300, 304, 307, 312, 313, 319, 325, 329, 330, 332, 332, 342, 356, 356, 361, 361, 362, 387, 392, 394, 401, 407, 407, 415, 434, 441, 445, 447, 449, 451, 455, 462, 465, 471, 474, 474, 474, 474, 480, 483, 514, 517, 524, 541, 547, 551, 558, 562, 563, 563, 580, 584, 603, 609, 610, 612, 655, 657, 659, 663, 679, 681, 688, 692, 702, 706, 710, 715, 726, 731, 734, 738, 740, 754, 789, 811, 897, 900, 904, 904, 918, 918, 929, 940, 956, 960, 967, 967, 967, 968, 968, 969, 974, 994, 998, 1001, 1009, 1019, 1025, 1049, 1107, 1108, 1128, 1135, 1148, 1156, 1158, 1159, 1167, 1168, 1178, 1182], "highest_longitudinal_frequency_at_gamma_cm-1": 1225, "frequencies_at_zone_boundary_cm-1": {"q = (1, 0, 0) ≡ (0, 1, 0)": [58, 71, 72, 78, 89, 90, 92, 93, 99, 104, 119, 121, 122, 123, 124, 126, 133, 133, 134, 144, 146, 151, 153, 153, 158, 158, 164, 179, 179, 179, 186, 186, 187, 189, 192, 199, 202, 204, 206, 207, 221, 225, 227, 227, 228, 232, 233, 237, 240, 251, 255, 256, 267, 273, 278, 278, 280, 284, 288, 289, 294, 297, 297, 301, 306, 306, 326, 328, 328, 328, 333, 333, 340, 352, 357, 359, 360, 361, 377, 387, 389, 389, 390, 404, 421, 423, 430, 448, 450, 451, 453, 453, 454, 459, 462, 468, 468, 473, 474, 481, 485, 507, 510, 514, 519, 523, 548, 558, 561, 565, 569, 577, 584, 585, 592, 602, 617, 640, 647, 653, 659, 660, 666, 673, 673, 686, 692, 708, 715, 715, 725, 738, 750, 752, 755, 773, 776, 807, 897, 900, 904, 904, 918, 921, 929, 940, 956, 962, 965, 967, 971, 973, 973, 975, 982, 989, 998, 1002, 1011, 1022, 1035, 1046, 1108, 1111, 1129, 1135, 1153, 1157, 1158, 1163, 1170, 1174, 1196, 1220], "q = (1/2, 1/2, 0)": [64, 72, 74, 80, 83, 84, 90, 99, 99, 101, 111, 118, 121, 123, 123, 124, 131, 134, 136, 138, 143, 145, 155, 156, 157, 158, 171, 176, 178, 183, 186, 189, 191, 194, 195, 202, 206, 206, 208, 210, 216, 219, 226, 228, 231, 233, 235, 240, 245, 250, 252, 258, 260, 263, 267, 275, 277, 281, 293, 293, 294, 296, 308, 308, 308, 309, 323, 326, 327, 327, 330, 332, 344, 352, 359, 360, 362, 363, 368, 378, 387, 387, 390, 410, 423, 428, 430, 436, 445, 446, 451, 456, 458, 459, 462, 466, 469, 473, 478, 482, 501, 502, 506, 512, 516, 540, 551, 553, 558, 559, 568, 570, 575, 587, 603, 615, 621, 622, 642, 652, 664, 664, 666, 679, 687, 690, 695, 702, 713, 718, 728, 732, 744, 745, 751, 771, 797, 802, 898, 898, 904, 904, 918, 938, 940, 940, 942, 945, 959, 960, 969, 971, 982, 986, 989, 994, 996, 997, 1021, 1027, 1028, 1036, 1108, 1109, 1129, 1137, 1150, 1151, 1159, 1160, 1168, 1172, 1203, 1221], "q = (0, 0, 1/2)": [69, 69, 75, 75, 98, 98, 112, 112, 115, 115, 121, 121, 127, 127, 129, 129, 136, 136, 152, 152, 154, 154, 158, 158, 159, 159, 166, 166, 171, 171, 175, 175, 187, 187, 193, 193, 197, 197, 200, 200, 207, 207, 218, 218, 221, 221, 222, 222, 251, 251, 253, 253, 268, 268, 269, 269, 293, 293, 295, 295, 299, 299, 311, 311, 319, 319, 334, 334, 339, 339, 341, 341, 344, 344, 350, 350, 360, 360, 380, 380, 383, 383, 400, 400, 406, 406, 419, 419, 452, 452, 455, 455, 460, 460, 470, 470, 475, 475, 481, 481, 489, 489, 519, 519, 534, 534, 553, 553, 554, 554, 556, 556, 600, 600, 603, 603, 628, 628, 647, 647, 650, 650, 667, 667, 692, 692, 710, 710, 718, 718, 728, 728, 739, 739, 743, 743, 799, 799, 912, 912, 917, 917, 918, 918, 938, 938, 946, 946, 968, 968, 969, 969, 985, 985, 992, 992, 1010, 1010, 1015, 1015, 1054, 1054, 1107, 1107, 1133, 1133, 1154, 1154, 1160, 1160, 1164, 1164, 1177, 1177], "q = (1/2, 1/2, 1/2)": [77, 84, 87, 90, 90, 91, 96, 99, 103, 106, 117, 120, 122, 122, 135, 136, 136, 140, 142, 143, 144, 149, 156, 159, 160, 168, 172, 175, 175, 179, 180, 184, 189, 189, 194, 198, 199, 202, 204, 204, 204, 207, 208, 212, 220, 228, 229, 232, 237, 238, 244, 247, 255, 259, 270, 271, 287, 290, 300, 302, 310, 310, 319, 322, 326, 327, 328, 330, 333, 337, 339, 340, 343, 344, 350, 359, 362, 366, 368, 374, 378, 382, 383, 383, 397, 406, 428, 432, 432, 439, 455, 462, 464, 466, 470, 472, 474, 480, 485, 492, 493, 493, 513, 523, 523, 542, 549, 553, 555, 566, 567, 571, 589, 596, 598, 603, 624, 629, 630, 641, 658, 662, 664, 670, 686, 698, 698, 698, 708, 714, 729, 737, 738, 744, 769, 780, 782, 790, 910, 911, 913, 913, 926, 929, 932, 935, 945, 947, 962, 967, 968, 975, 985, 987, 987, 990, 1000, 1005, 1009, 1012, 1030, 1038, 1108, 1109, 1132, 1137, 1151, 1151, 1159, 1167, 1176, 1178, 1187, 1192], "q = (1, 0, 1/2) ≡ (0, 1, 1/2)": [79, 79, 90, 90, 90, 90, 100, 100, 110, 110, 121, 121, 124, 124, 134, 134, 140, 140, 142, 142, 150, 150, 159, 159, 159, 159, 173, 173, 177, 177, 179, 179, 186, 186, 193, 193, 199, 199, 204, 204, 212, 212, 215, 215, 218, 218, 220, 220, 232, 232, 251, 251, 253, 253, 288, 288, 293, 293, 300, 300, 305, 305, 309, 309, 319, 319, 329, 329, 332, 332, 342, 342, 350, 350, 361, 361, 364, 364, 370, 370, 376, 376, 399, 399, 411, 411, 412, 412, 438, 438, 456, 456, 465, 465, 474, 474, 475, 475, 488, 488, 493, 493, 519, 519, 519, 519, 552, 552, 566, 566, 572, 572, 602, 602, 609, 609, 613, 613, 624, 624, 661, 661, 680, 680, 682, 682, 693, 693, 711, 711, 741, 741, 747, 747, 764, 764, 791, 791, 911, 911, 916, 916, 919, 919, 938, 938, 955, 955, 959, 959, 969, 969, 974, 974, 985, 985, 1005, 1005, 1021, 1021, 1034, 1034, 1110, 1110, 1133, 1133, 1158, 1158, 1163, 1163, 1177, 1177, 1185, 1185]}, "dispersion_cm-1": {"(ζ, 0, 0)": {"ζ = 0": [0, 0, 0, 75, 78, 86, 93, 96, 108, 110, 113, 114, 121, 122, 122, 130, 131, "…", 1159, 1167, 1178, 1182, 1225], "ζ = 1/2*": [63, 66, 76, 78, 80, 87, 88, 99, 105, 107, 115, 115, 118, 124, 126, "…", 1159, 1168, 1172, 1206, 1218], "ζ = 1": [58, 71, 72, 78, 89, 90, 92, 93, 99, 104, 119, 121, 122, 123, 124, "…", 1163, 1170, 1174, 1196, 1220]}, "(0, ζ, 0)": {"ζ = 0": [0, 0, 0, 75, 78, 86, 93, 96, 108, 110, 113, 114, 121, 122, 122, 130, 131, "…", 1163, 1168, 1178, 1182, 1222], "ζ = 1/2*": [36, 44, 76, 82, 85, 88, 93, 95, 97, 106, 109, 115, 119, 120, 123, "…", 1161, 1170, 1179, 1188, 1221], "ζ = 1": [58, 71, 72, 78, 89, 90, 92, 93, 99, 104, 119, 121, 122, 123, 124, "…", 1163, 1170, 1174, 1196, 1220]}, "(0, 0, ζ)": {"ζ = 0": [0, 0, 0, 75, 78, 86, 93, 96, 108, 110, 113, 114, 121, 122, 122, 130, 137, "…", 1159, 1167, 1168, 1178, 1182], "ζ = 1/4*": [35, 38, 70, 86, 88, 91, 104, 107, 109, 110, 112, 119, 123, 123, 124, "…", 1160, 1165, 1166, 1177, 1181], "ζ = 1/2": [69, 69, 75, 75, 98, 98, 112, 112, 115, 115, 121, 121, 127, 127, 129, 129, 136, 136, 152, 152, 154, 154, 158, 158, 159, 159, 166, 166, 171, 171, "…", 1133, 1133, 1154, 1154, 1160, 1160, 1164, 1164, 1177, 1177]}}, "density_of_states": {"bin_width_cm-1": 100, "percent_of_modes": [4, 17, 14, 13, 10, 7, 7, 6, 1, 10, 3, 6, 0]}, "mean_frequency_cm-1": 503, "mean_frequency_by_element_cm-1": {"Mn": 189, "Al": 487, "Si": 604, "O": 514}, "debye_temperature_of_the_mean_frequency_K": 966, "widest_gap_cm-1": 86, "branch_groups": [{"branches": 138, "range_cm-1": [0, 811], "kinetic_energy_percent": {"O": 59, "Al": 16, "Si": 16}}, {"branches": 24, "range_cm-1": [897, 1054], "kinetic_energy_percent": {"O": 74, "Si": 22}}, {"branches": 2, "range_cm-1": [1107, 1111], "kinetic_energy_percent": {"O": 74, "Si": 22}}, {"branches": 10, "range_cm-1": [1128, 1225], "kinetic_energy_percent": {"O": 78, "Si": 19}}], "zero_point_energy_meV_per_atom": 93.6, "vibrational_free_energy_meV_per_atom": {"50 K": 94, "100 K": 92, "200 K": 86, "298 K": 73, "600 K": 4, "1000 K": -139}, "vibrational_entropy_J_per_K_mol_atoms": {"50 K": 0.8, "100 K": 3.4, "200 K": 9.5, "298 K": 15.1, "600 K": 28.3, "1000 K": 39.9}, "isochoric_heat_capacity_J_per_K_mol_atoms": {"50 K": 2.0, "100 K": 6.0, "200 K": 12.0, "298 K": 15.9, "600 K": 21.5, "1000 K": 23.5}, "isochoric_specific_heat_at_298_K_J_per_g_K": 0.713, "mean_on_site_force_constant_N_per_m": {"Mn": 145, "Al": 471, "Si": 768, "O": 358}, "rms_displacement_along_one_axis_at_298_K_Å": {"Mn": 0.084, "Al": 0.072, "Si": 0.067, "O": 0.095}, "rms_displacement_along_one_axis_at_0_K_Å": {"Mn": 0.045, "Al": 0.044, "Si": 0.041, "O": 0.059}, "rms_displacement_by_axis_at_298_K_Å": {"Mn": {"a": 0.076, "b": 0.073, "c": 0.102}, "Al": {"a": 0.071, "b": 0.073, "c": 0.073}, "Si": {"a": 0.066, "b": 0.066, "c": 0.07}, "O": {"a": 0.093, "b": 0.092, "c": 0.101}}}, "ground_state": {"method": "r²SCAN+U", "program": "dft", "energy_above_hull_meV_per_atom": 11, "magnetic_order": "antiferromagnetic", "kind_of_order_is_decided_in_this_method": false}, "notes_on_the_results": {"notes": ["The zone's boundary is listed only where a wave doubles the cell. The softest mode there has 45% of its kinetic energy on O, 22% on Si, 19% on Mn and 14% on Al, and moves the atoms mostly along c.", "The forces are those of its calculated antiferromagnetic order at 0 K.", "The remaining notes are on the crystal's structure and ground state.", "Its volume ends 5% larger than in the measured structure from which it began, which is beyond the usual error.", "The magnetic order is undecided, since the lowest states are too close to rank with confidence.", "The gap depends on the order: in r²SCAN+U and on the same k-points, another state, with a net moment of 5.0 μB per formula unit, has a gap that is 0.11 eV narrower."]}, "run_times": {"this_property": ["r²SCAN+U single point, 219 runs (spin-polarised): from 49 s (58 atoms, 32 k-points) to 5.1 min (116 atoms, 16 k-points) on 16 vCPUs, summing to 8.6 h.", "PBEsol+U single point, 2 runs (58 atoms, spin-polarised): 25 s (16 k-points) and 58 s (60 k-points) on 16 vCPUs (AMD EPYC).", "PBEsol+U relaxation (58 atoms, 16 k-points, spin-polarised, 6 steps): 49 s on 16 vCPUs (AMD EPYC).", "PBEsol+U single point with band energies, 2 runs (58 atoms, 60 k-points, spin-polarised): 75 s (bands at 15 k-points) and 1.8 min (bands at 40 k-points) on 16 vCPUs (AMD EPYC).", "PBEsol+U DFPT permittivity and Born charges with their ground state (58 atoms, 16 k-points, spin-polarised): 16 min on 16 vCPUs (AMD EPYC).", "phonopy, phonon spectrum and thermal properties from given force constants (58 atoms): 46 s on 4 vCPUs (Intel Xeon).", "phonopy, phonon density of states from given force constants (58 atoms): 7 s on 4 vCPUs (Intel Xeon).", "phonopy, phonon dispersion from given force constants (58 atoms): 5 s on 4 vCPUs (Intel Xeon).", "Together these used 144 vCPU-hours."]}}